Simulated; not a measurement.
{"formula": "Ni2CoS3", "space_group": "P3m1", "property": "electric field gradients and quadrupole couplings", "method": {"name": "r²SCAN", "program": "our DFT code", "known_error": "In our tests on 74 crystals, none a known magnet or with a U, 83 quadrupole couplings lay typically 10% from the measured ones, but small ones can be far off, and in four salts with nearly degenerate d orbitals Fe's Mössbauer splittings were mostly 1.6 to 3 times too large."}, "notes": ["The gradients are for atoms at rest. Vzz is the tensor's principal value of largest size. A coupling is the size of eQVzz/h, for the isotope's tabulated quadrupole moment Q (Stone, IAEA, INDC(NDS)-0833, 2021). A site's number counts its element's sites in the structure's order.", "The gradients are those of the magnetic state, whose order, uneven filling of the orbitals or slight distortion can give a site a gradient or an asymmetry that the structure's symmetry forbids. Where it makes a site's atoms differ, the largest is given. An NQR line leaves out the hyperfine field of that order, which would split it.", "The remaining notes are on the crystal's structure and ground state.", "Without a U, r²SCAN can turn an insulating sulfide or selenide with moments into a metal, as r²SCAN did GaV₄S₈ in our tests, though most such metals had no gap in HSE06 either.", "r²SCAN can give a metal moments that are too large, or that the real one lacks, and can choose the wrong order."], "caution": "Some of these results are doubtful; see the notes after them.", "values": {"sites": {"Ni1": {"Vzz_1e21_V_per_m2": 8.3, "asymmetry": 0.0, "isotope": "61Ni", "quadrupole_coupling_size_MHz": 32.5, "highest_NQR_line_MHz": 16.2}, "Ni2": {"Vzz_1e21_V_per_m2": 6.81, "asymmetry": 0.0, "isotope": "61Ni", "quadrupole_coupling_size_MHz": 26.7, "highest_NQR_line_MHz": 13.3}, "Co": {"Vzz_1e21_V_per_m2": 1.75, "asymmetry": 0.0, "Vzz_axis": "along c (towards a neighbouring S)", "isotope": "59Co", "quadrupole_coupling_size_MHz": 17.8, "highest_NQR_line_MHz": 3.81}, "S1": {"Vzz_1e21_V_per_m2": 2.25, "asymmetry": 0.0, "isotope": "33S", "quadrupole_coupling_size_MHz": 3.77, "highest_NQR_line_MHz": 1.89}, "S2": {"Vzz_1e21_V_per_m2": 3.05, "asymmetry": 0.0, "isotope": "33S", "quadrupole_coupling_size_MHz": 5.12, "highest_NQR_line_MHz": 2.56}, "S3": {"Vzz_1e21_V_per_m2": -1.59, "asymmetry": 0.0, "isotope": "33S", "quadrupole_coupling_size_MHz": 2.67, "highest_NQR_line_MHz": 1.34}}}, "structure": {"cell": {"a": 3.66, "c": 8.49}, "sites": [["Ni", "1a", 0, 0, 0], ["Ni", "1b", "1/3", "2/3", 0.3279], ["Co", "1c", "2/3", "1/3", 0.682], ["S", "1a", 0, 0, 0.2578], ["S", "1b", "1/3", "2/3", 0.5869], ["S", "1c", "2/3", "1/3", 0.9395]], "relaxed_in": "r²SCAN", "starting_structure": "a calculated one from the Alexandria database"}, "ground_state": {"method": "r²SCAN", "program": "our DFT code", "energy_above_hull_meV_per_atom": 61, "magnetic_order": "antiferromagnetic"}, "notes_on_the_results": {"notes": ["By Löwdin's projections, Co's d orbitals hold 7.57 electrons, and dxy + dx²−y² − (dxz + dyz)/2 − dz² is +0.08, with z along the axis of Vzz. These counts move charge from anions to cations, so they compare only between sites with like neighbours, and to about 0.03 electron. A positive imbalance makes Vzz more positive, but uneven p orbitals, which aren't counted, often outweigh it.", "The gradient at Ni1 and Ni2 is less sure than the known error says. In our repeats of gradients over 0.3 × 10²¹ V/m² that passed our other checks, our DFT code's and VASP's sizes differed by over a quarter at 17 of 48 sites of Ni and 12 of 44 of Ir, against 4% of all others.", "At Ni1, Ni2, S1, S2 and S3, a coarser mesh of k-points may change the gradient by up to a quarter, or by 0.04 × 10²¹ V/m² where it is small.", "The remaining notes are on the crystal's structure and ground state.", "Against the structure on which the magnetic orders were first compared, the lowest one's relaxation strains the crystal by up to 3.0% and shifts atoms by up to 0.07 Å."]}, "run_times": {"this_property": ["Our DFT code, r²SCAN single point with electric field gradients, 2 runs (12 atoms, spin-polarised): 54 s (576 k-points) and 83 s (972 k-points) on 16 vCPUs (AMD EPYC).", "Our DFT code, r²SCAN single point (12 atoms, 576 k-points, spin-polarised): 64 s on 16 vCPUs (AMD EPYC).", "Together these used 54 vCPU-minutes."]}}